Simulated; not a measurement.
{"formula": "Ca3MoN3", "space_group": "Cmcm", "property": "phonon spectrum", "method": {"name": "harmonic phonons by finite displacements in r²SCAN", "program": "The DFT code for the forces and phonopy 4.13 for the interpolation, with our own scripts for the force constants and sums", "known_error": "In our tests on crystals that r²SCAN makes magnetic metals, the highest optical frequency at Γ, without any longitudinal shift, was typically 4% from the measured one and at worst 19% (12 crystals), but it gave a stable ferromagnet (hcp Co) a large imaginary mode in two programs."}, "notes": ["The force constants are from frozen waves at 6 distinct wavevectors, on a superlattice that is at least 10 Å across.", "The electrons are smeared by 0.15 eV, which weakens any anomaly that comes from the Fermi surface.", "The sums over the modes are given whether or not the crystal survives to each temperature, and leave out anharmonicity, thermal expansion, the electrons' part and the spins' part.", "The k-points can move a metal's low modes far: in our tests a denser mesh raised one by half in one metal, and made a large imaginary one real in another.", "The spectrum is that of this magnetic state, and weak moments that the real metal lacks could hide an instability.", "An instability that the Fermi surface causes between the calculated wavevectors could be missed, as could a weak one to a uniform strain.", "The Debye temperature is that of a Debye spectrum with the same mean frequency, and can lie far from the usual one, which rests on the sound waves.", "The dispersion's lines are in the reciprocal axes of the conventional cell, and run from Γ up to the wave that doubles the primitive cell. A point with * is interpolated, which is least sure for the lowest branches, and can make a real mode imaginary.", "Wavevectors q are in the reciprocal axes of the conventional cell.", "The remaining notes are on the crystal's structure and ground state.", "r²SCAN can give a metal moments that are too large, or that the real one lacks, and can choose the wrong order."], "caution": "Some of these results are doubtful; see the notes after them.", "values": {"has_imaginary_modes": false, "highest_frequency_cm-1": 780, "optical_frequencies_at_gamma_cm-1": [82, 133, 141, 152, 159, 180, 180, 192, 196, 197, 205, 206, 207, 208, 212, 213, 235, 259, 262, 264, 287, 287, 290, 297, 304, 310, 313, 319, 327, 328, 358, 380, 431, 565, 586, 600, 651, 740, 779], "frequencies_at_zone_boundary_cm-1": {"q = (1/2, 1/2, 0)": [72, 85, 89, 93, 137, 146, 157, 161, 164, 172, 189, 193, 196, 196, 206, 208, 220, 222, 238, 246, 246, 258, 270, 271, 286, 293, 297, 298, 308, 309, 331, 340, 340, 343, 424, 427, 571, 577, 615, 726, 741, 749], "q = (1, 0, 0)": [94, 102, 114, 129, 132, 145, 147, 162, 166, 168, 172, 177, 199, 215, 219, 224, 225, 228, 233, 237, 243, 243, 254, 255, 265, 288, 293, 302, 310, 317, 325, 348, 351, 383, 407, 409, 545, 592, 642, 663, 733, 777], "q = (0, 0, 1/2)": [106, 106, 106, 106, 129, 129, 168, 168, 171, 171, 183, 183, 198, 198, 206, 206, 229, 229, 230, 230, 235, 235, 267, 267, 301, 301, 306, 306, 318, 318, 323, 323, 365, 365, 425, 425, 595, 595, 610, 610, 748, 748], "q = (1/2, 1/2, 1/2)": [116, 116, 132, 132, 141, 141, 169, 169, 180, 180, 184, 184, 191, 191, 203, 203, 214, 214, 232, 232, 248, 248, 265, 265, 297, 297, 308, 308, 323, 323, 339, 339, 354, 354, 422, 422, 581, 581, 663, 663, 735, 735], "q = (1, 0, 1/2)": [131, 131, 141, 141, 155, 155, 165, 165, 176, 176, 186, 186, 196, 196, 209, 209, 224, 224, 226, 226, 229, 229, 255, 255, 288, 288, 312, 312, 315, 315, 340, 340, 379, 379, 409, 409, 611, 611, 618, 618, 749, 749]}, "dispersion_cm-1": {"(ζ, 0, 0)": {"ζ = 0": [0, 0, 0, 82, 133, 141, 152, 159, 180, 181, 192, 196, 197, 205, 206, 207, 208, 212, 213, 235, 259, 262, 264, 287, 287, 290, 297, 304, 310, 313, 319, 327, 328, 358, 380, 431, 565, 586, 600, 651, 740, 779], "ζ = 1/2*": [70, 80, 106, 119, 119, 137, 150, 159, 166, 185, 190, 191, 195, 196, 211, 221, 222, 227, 234, 236, 253, 258, 259, 276, 284, 288, 294, 296, 309, 309, 332, 338, 345, 348, 421, 430, 559, 581, 618, 731, 735, 749], "ζ = 1": [94, 102, 114, 129, 132, 145, 147, 162, 166, 168, 172, 177, 199, 215, 219, 224, 225, 228, 233, 237, 243, 243, 254, 255, 265, 288, 293, 302, 310, 317, 325, 348, 351, 383, 407, 409, 545, 592, 642, 663, 733, 777]}, "(0, ζ, 0)": {"ζ = 0": [0, 0, 0, 82, 133, 141, 152, 159, 180, 181, 192, 196, 197, 205, 206, 207, 208, 212, 213, 235, 259, 262, 264, 287, 287, 290, 297, 304, 310, 313, 319, 327, 328, 358, 380, 431, 565, 586, 600, 651, 740, 779], "ζ = 1/2*": [59, 61, 91, 108, 125, 137, 157, 158, 161, 163, 182, 194, 196, 210, 210, 214, 217, 218, 223, 229, 252, 259, 263, 274, 285, 287, 295, 297, 315, 316, 326, 327, 353, 375, 382, 420, 562, 586, 619, 661, 735, 779], "ζ = 1": [94, 102, 114, 129, 132, 145, 147, 162, 166, 168, 172, 177, 199, 215, 219, 224, 225, 228, 233, 237, 243, 243, 254, 255, 265, 288, 293, 302, 310, 317, 325, 348, 351, 383, 407, 409, 545, 592, 642, 663, 733, 777]}, "(0, 0, ζ)": {"ζ = 0": [0, 0, 0, 82, 133, 141, 152, 159, 180, 181, 192, 196, 197, 205, 206, 207, 208, 212, 213, 235, 259, 262, 264, 287, 287, 290, 297, 304, 310, 313, 319, 327, 328, 358, 380, 431, 565, 586, 600, 651, 740, 779], "ζ = 1/4*": [58, 59, 94, 107, 134, 145, 147, 154, 173, 182, 183, 188, 189, 202, 208, 211, 214, 218, 234, 236, 244, 251, 265, 274, 298, 302, 305, 305, 308, 313, 321, 323, 344, 366, 397, 433, 577, 591, 601, 638, 740, 767], "ζ = 1/2": [106, 106, 106, 106, 129, 129, 168, 168, 171, 171, 183, 183, 198, 198, 206, 206, 229, 229, 230, 230, 235, 235, 267, 267, 301, 301, 306, 306, 318, 318, 323, 323, 365, 365, 425, 425, 595, 595, 610, 610, 748, 748]}}, "density_of_states": {"bin_width_cm-1": 40, "percent_of_modes": [0, 1, 6, 10, 16, 15, 9, 13, 8, 2, 4, 0, 0, 0, 4, 3, 1, 1, 4, 1]}, "mean_frequency_cm-1": 297, "mean_frequency_by_element_cm-1": {"Ca": 207, "Mo": 216, "N": 413}, "debye_temperature_of_the_mean_frequency_K": 569, "widest_gap_cm-1": 112, "branch_groups": [{"branches": 36, "range_cm-1": [0, 433], "kinetic_energy_percent": {"Ca": 50, "N": 35, "Mo": 15}}, {"branches": 6, "range_cm-1": [545, 780], "kinetic_energy_percent": {"N": 88, "Mo": 11}}], "zero_point_energy_meV_per_atom": 55.2, "vibrational_free_energy_meV_per_atom": {"50 K": 55, "100 K": 54, "200 K": 43, "298 K": 25, "600 K": -71, "1000 K": -255}, "vibrational_entropy_J_per_K_mol_atoms": {"50 K": 1.0, "100 K": 5.0, "200 K": 14.4, "298 K": 22.1, "600 K": 37.8, "1000 K": 50.1}, "isochoric_heat_capacity_J_per_K_mol_atoms": {"50 K": 2.7, "100 K": 9.6, "200 K": 17.4, "298 K": 20.7, "600 K": 23.7, "1000 K": 24.5}, "isochoric_specific_heat_at_298_K_J_per_g_K": 0.56, "mean_on_site_force_constant_N_per_m": {"Ca": 110, "Mo": 400, "N": 167}, "rms_displacement_along_one_axis_at_298_K_Å": {"Ca": 0.081, "Mo": 0.065, "N": 0.086}, "rms_displacement_along_one_axis_at_0_K_Å": {"Ca": 0.048, "Mo": 0.034, "N": 0.06}, "rms_displacement_by_axis_at_298_K_Å": {"Ca": {"a": 0.08, "b": 0.084, "c": 0.079}, "Mo": {"a": 0.064, "b": 0.064, "c": 0.066}, "N": {"a": 0.08, "b": 0.087, "c": 0.09}}}, "structure": {"cell": {"a": 8.665, "b": 10.364, "c": 5.085}, "sites": [["Ca", "4c", 0, 0.1077, 0.25], ["Ca", "8g", 0.2182, 0.3852, 0.25], ["Mo", "4c", 0, 0.6893, 0.25], ["N", "4c", 0, 0.8749, 0.25], ["N", "8g", 0.2034, 0.6238, 0.25]], "relaxed_in": "r²SCAN", "starting_structure": "a calculated one from the Open Quantum Materials Database"}, "ground_state": {"method": "r²SCAN", "program": "dft", "energy_above_hull_meV_per_atom": 0, "magnetic_order": "antiferromagnetic"}, "notes_on_the_results": {"notes": ["The zone's boundary is listed only where a wave doubles the cell. The softest mode there has 59% of its kinetic energy on Ca, 27% on Mo and 14% on N.", "It's calculated as a metal, without LO–TO splitting, so if the real crystal has a gap, the top of each band of modes may be too low.", "The forces are those of its calculated antiferromagnetic order at 0 K.", "The remaining notes are on the crystal's structure and ground state.", "Learned potentials relaxed some other structures of this formula and put them higher, and DFT didn't calculate them, so one may still be lower.", "The ground state's bands, in r²SCAN, touch or overlap only slightly, and that functional can close a real gap."]}, "run_times": {"this_property": ["r²SCAN single point, 59 runs (spin-polarised): from 24 s (28 atoms, 96 k-points) to 5.7 min (56 atoms, 48 k-points) on 16 vCPUs, summing to 87 min.", "phonopy, phonon spectrum and thermal properties from given force constants (14 atoms): 2 s on 4 vCPUs (AMD EPYC).", "phonopy, phonon density of states from given force constants (14 atoms): 2 s on 4 vCPUs (AMD EPYC).", "phonopy, phonon dispersion from given force constants (14 atoms): 2 s on 4 vCPUs (AMD EPYC).", "Together these used 23 vCPU-hours."]}}